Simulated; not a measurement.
{"formula": "Co3Pd4", "space_group": "C2/m", "property": "relaxed structure and formation energy", "method": {"name": "r²SCAN", "program": "dft", "known_error": "On magnetic metals in our tests, it missed measured formation enthalpies by 0.08 eV per atom and volumes by 2% on average. Its competing phases and elements may have used one too. Put on one zero, their energies agreed within 0.13 meV per atom in nine of ten, but about one magnetic run in fifty ended in another state."}, "notes": ["A learned potential took the relaxation's first steps, and DFT finished it. No distortion of lower symmetry was looked for, except any that an order of spins or orbitals brings, so the crystal may be unstable against one.", "The hull is built from a list of measured and predicted phases of these elements, in the same method. Most of those were relaxed by a learned potential and then loosely by DFT, which in a few left the potential's cell as it was.", "In our tests the cohesive energies of 22 transition metals missed by 0.4 eV per atom on average, and a compound carries its elements' errors in proportion.", "The states at the Fermi level are averaged over about 0.1 eV.", "A label such as Co1 counts that element's sites, in the structure's order.", "The formation energy is relative to ferromagnetic fcc Co (lower in r²SCAN than its usual form) and fcc Pd (ferromagnetic in r²SCAN, unlike the real metal; the moments lower it by about 10 meV per atom).", "Our list of phases has no other structure of this formula, so none was compared.", "r²SCAN puts the magnetic metals Cr, Fe and Co too low in energy beside many of their compounds, so one that has been made can seem unstable, most of all where that element is among its competing phases. In our tests, the formation energies of CoSb, Co₂P, Zr₂Co, HfCo₂, FeGe, FeSi and Cr₃Si lay about 0.1 to 0.2 eV per atom above measured ones, but those of Pt's alloys with Cr or Fe (CrPt₃, FePt, FePt₃ and Fe₃Pt) lay about as far below.", "r²SCAN can give a metal moments that are too large, or that the real one lacks, and can choose the wrong order."], "structure": {"cell": {"a": 8.381, "b": 3.75, "c": 6.113, "beta": 100.03}, "sites": [["Co", "2a", 0, 0, 0], ["Co", "4i", 0.1498, 0, 0.4314], ["Pd", "4i", 0.2917, 0, 0.853], ["Pd", "4i", 0.4291, 0, 0.292]], "relaxed_in": "r²SCAN", "before_relaxation": {"source": "a calculated one from the Alexandria database", "space_group": "C2/m", "cell": {"a": 8.561, "b": 3.728, "c": 6.081, "beta": 98.87}, "sites": [["Co", "2a", 0, 0, 0], ["Co", "4i", 0.1498, 0, 0.43], ["Pd", "4i", 0.2906, 0, 0.8509], ["Pd", "4i", 0.4303, 0, 0.2911]]}}, "values": {"formation_energy_eV_per_atom": 0.035, "energy_above_hull_meV_per_atom": 56, "cohesive_energy_eV_per_atom": 4.33, "band_gap_eV": 0.0, "states_at_fermi_level_per_eV_per_atom": 0.68, "unenhanced_sommerfeld_coefficient_mJ_per_K2_per_mol_of_atoms": 1.61, "density_g_per_cm3": 10.57, "volume_Å3_per_atom": 13.52, "magnetic_order": "ferromagnetic", "kind_of_order_is_decided_in_this_method": true, "net_moment_μB_per_formula_unit": 7.47, "dimensions_of_bonding": 3, "is_polar": false, "nearest_neighbours_Å": {"Co–Co": 2.56, "Co–Pd": 2.61, "Pd–Pd": 2.61}, "neighbours": {"Co1": "10 Pd (4 at 2.61, 4 at 2.73 and 2 at 2.75 Å) and 2 Co at 2.72 Å [cuboctahedron]", "Co2": "4 Co (2 at 2.56, 1 at 2.72 and 1 at 2.78 Å) and 8 Pd at 2.63 to 2.68 Å [cuboctahedron]", "Pd1": "6 Co at 2.61 to 2.75 Å and 6 Pd at 2.64 to 2.77 Å [cuboctahedron]", "Pd2": "5 Pd at 2.61 to 2.73 Å and 7 Co at 2.63 to 2.73 Å [cuboctahedron]"}, "lowest_mixture_of_other_formulas": [{"formula": "CoPd2", "space_group": "I4/mmm", "share_of_atoms": 0.857, "formation_energy_eV_per_atom": -0.025, "structure_is_from": "Alexandria"}, {"formula": "Co", "share_of_atoms": 0.143}], "energy_above_that_mixture_meV_per_atom": 56}, "run_times": {"relaxation_and_ground_state": ["The learned potential PET-OMat, first guess at the structure, which DFT may not use (7 atoms): 9 s on 4 vCPUs (Intel Xeon).", "r²SCAN single point, 2 runs (7 atoms): 13 s (96 k-points, spin-polarised) and 15 s (576 k-points, light settings) on 4 vCPUs (AMD EPYC).", "r²SCAN single point, 18 runs (spin-polarised): from 13 s (7 atoms, 576 k-points, light settings) to 2.5 min (14 atoms, 288 k-points, light settings) on 16 vCPUs (AMD EPYC), summing to 10 min.", "r²SCAN relaxation, 4 runs (spin-polarised): from 21 s (7 atoms, 400 k-points, 6 steps) to 45 s (14 atoms, 200 k-points, 6 steps) on 16 vCPUs (AMD EPYC), summing to 2.3 min.", "r²SCAN single point (7 atoms, 576 k-points, spin-polarised, light settings): 44 s on 16 vCPUs (AMD EPYC).", "r²SCAN single point with band energies, 2 runs (7 atoms, 960 k-points, bands at 321 k-points, spin-polarised): 33 to 56 s each on 16 vCPUs (AMD EPYC).", "Together these used 3.9 vCPU-hours."]}}